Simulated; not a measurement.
{"formula": "La4Pt2Au", "space_group": "I4_1/amd", "property": "Mössbauer parameters", "of": {"nucleus": "197Au"}, "method": {"name": "r²SCAN", "program": "dft", "known_error": "Those of linear gold(I) were 11 to 38% too small, and those of square-planar gold(III) up to 1.9 mm/s off, most of all where the measured one is near zero."}, "notes": ["Spin–orbit coupling is left out, which can move the gradients at and beside Pt and Au. In our tests it moved some heavy elements' by next to nothing, and Bi's in Bi₂Se₃ by over half.", "The line was fitted to shifts from −1.47 to +2.45 mm/s, so one outside that range may be further off."], "values": {"sites": {"Au": {"isomer_shift_mm_per_s": null, "quadrupole_splitting_mm_per_s": -1.73, "Vzz_1e21_V_per_m2": -16.3, "asymmetry": 0, "Vzz_axis": "along c"}}}, "structure": {"origin_choice": 2, "cell": {"a": 9.512, "c": 9.522}, "sites": [["La", "16h", 0, 0.0606, 0.7043], ["Pt", "8c", 0, 0, 0], ["Au", "4b", 0, 0.25, 0.375]], "relaxed_in": "r²SCAN", "starting_structure": "a calculated one from the Alexandria database"}, "ground_state": {"method": "r²SCAN", "program": "dft", "energy_above_hull_meV_per_atom": 80, "magnetic_order": "none"}, "notes_on_the_results": {"notes": ["The parameters are for atoms at rest. Velocities are for the γ ray of 77.3 keV. The splitting has the sign of eQVzz, for the ground level's tabulated quadrupole moment Q of +547 mb (Stone, IAEA, INDC(NDS)-0833, 2021).", "At Au the isomer shift comes out as +7.68 mm/s.", "By Löwdin's projections in the DFT code, Au's d orbitals hold 9.56 electrons, and dxy + dx²−y² − (dxz + dyz)/2 − dz² is −0.05, with z along the axis of Vzz. These counts move charge from anions to cations, so they compare only between sites with like neighbours, and to about 0.03 electron. A positive imbalance makes Vzz more positive, but uneven p orbitals, which aren't counted, often outweigh it.", "The isomer shift is against a source in Pt, from the density at the nucleus by a straight line that is fitted to the measured shifts of 12 sites. It misses those by nearly a fifth of their range, so the shift isn't given as a value."]}, "run_times": {"this_property": ["r²SCAN single point with electric field gradients (14 atoms, 8×8×8 k-mesh): 1.8 min on 4 vCPUs (Intel Xeon).", "r²SCAN single point with electric field gradients on a coarser k-mesh as a check (14 atoms, 6×6×6 k-mesh): 67 s on 4 vCPUs (Intel Xeon).", "r²SCAN single point (14 atoms, 6×6×6 k-mesh): 78 s on 4 vCPUs (Intel Xeon).", "Together these used 17 vCPU-minutes."]}}